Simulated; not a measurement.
{"formula": "NaLiPaS3", "space_group": "P2_1/m", "property": "altermagnetism and spin splitting", "method": {"name": "r²SCAN", "program": "dft", "known_error": "Its classing of a given order agreed with a second analysis for all 137 antiferromagnets in our tests, so it is as sure as the calculated order and structure."}, "notes": ["These values belong to the calculated collinear order, which may well not be the real one, and another order would have others.", "The values leave out spin–orbit coupling.", "The remaining notes are on the crystal's structure and ground state.", "Few compounds of Pa have been made, so a missing competing phase is likelier than usual.", "A partly filled 5f shell has several states in r²SCAN, and a calculation can end in one that is up to 0.1 eV per atom above the lowest, with another gap and another ranking of the magnetic orders.", "The moments on protactinium are the spins alone, without the orbital moment, which opposes the spin and is usually as large or larger. The real moments on protactinium, and their order, may be quite different, or they may vanish.", "r²SCAN puts the filled 5f levels of protactinium too high and the empty ones too low, so the real gap may be much wider than r²SCAN's.", "With spin–orbit coupling a gap in r²SCAN is usually too narrow, so it needn't be nearer the real one than the gap without.", "r²SCAN can choose the wrong magnetic order, or give one to a crystal that really has none."], "caution": "The crystal's structure or ground state is in some doubt; see the notes after the results.", "values": {"is_altermagnet": false, "largest_spin_moment_within_a_sphere_μB": 0.89}, "structure": {"cell": {"a": 6.94, "b": 4.089, "c": 9.585, "beta": 93.3}, "sites": [["Na", "2e", 0.0937, 0.25, 0.1812], ["Li", "2e", 0.8066, 0.25, 0.4704], ["Pa", "2e", 0.3998, 0.25, 0.8136], ["S", "2e", 0.0739, 0.25, 0.6616], ["S", "2e", 0.457, 0.25, 0.3312], ["S", "2e", 0.7269, 0.25, 0.008]], "relaxed_in": "r²SCAN", "starting_structure": "a calculated one from the Alexandria database"}, "ground_state": {"method": "r²SCAN", "program": "dft", "energy_above_hull_meV_per_atom": 30, "magnetic_order": "antiferromagnetic"}, "notes_on_the_results": {"notes": ["In the calculated order, spins are opposed in all of the Pa–Pa pairs at 4.09 Å and in half at 4.28 Å. The real crystal's pattern can be another.", "It isn't an altermagnet, since a translation takes one spin's atoms to the other's, which makes the two spins' bands the same at every k-point. None of the orders that were searched is one.", "The remaining notes are on the crystal's structure and ground state.", "The crystal's relaxation moved far from the starting structure."]}}